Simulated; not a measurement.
{"property": "capture of carriers at a defect's level", "host": "α-Al₂O₃", "formula": "Al2O3", "space_group": "R-3c", "defect": "Sb on a site of Al", "symbol": "Sb_Al", "level": "(-3/-4)", "method": "Every value is calculated by DFT, and not measured, in our plane-wave PAW DFT code. Each is under its method's name: the screened hybrid HSE06; DD-r²SCAN, which is r²SCAN with a share of 1/ε∞ = 0.322 of unscreened exact exchange; the middle-range hybrid HISS; or plain r²SCAN, whose gap is too narrow. The cell has 190 sites, on r²SCAN's lattice, with one mean-value k-point and smooth cutoffs centred on 510 eV (HSE06 and HISS) and 540 eV (DD-r²SCAN and r²SCAN). Each charge's start came from a search of many sites, shapes and spins in r²SCAN and HSE06. HSE06 relaxed those starts. To find two states that a downhill path joins, one charge's structure is then given the other charge and relaxed. Each method relaxed both states at those spins, and followed each along the line through the minima, with closed shells kept unpolarised. Lower electronic states were searched for at both minima's structures, and not at the other points. The points take a looser SCF tolerance than the default, which moved a test's energy by under 0.2 meV. Where the carrier leaves its orbital on the defect, the difference of the two curves is extended as a straight line. Levels have Kumagai and Oba's correction (Phys. Rev. B 89, 195205), and count from that method's own band edges. The ions beyond the cell are added, as a second vibration that a point charge displaces, to the relaxation energies, Huang–Rhys factors, light, barriers and cross-sections. Cross-sections follow Alkauskas, Yan and Van de Walle (Phys. Rev. B 90, 075202), on each method's anharmonic curves. All take HSE06's electron–phonon coupling with the bands within 26 meV of the edge, uncorrected for the cell's charge, and a point charge's Sommerfeld factor at HSE06's harmonic mean mass. That analysis is by our own code. There is no spin–orbit coupling, dispersion term, vibrational entropy or narrowing of the gap by vibrations.", "lab_check": {"result": "This kind missed most of the marks that were set before it was compared with measurements. Only its levels passed. The figures are HSE06's, mostly for Si, Ge and GaN, and no gate oxide or silicon nitride was checked.", "levels": "Passed in HSE06 and DD-r²SCAN, and missed in the other two. 55 of 57 were found, and missed by 0.13 eV on average (10% of the gap), and by up to 0.67. DD-r²SCAN's missed by 0.13, HISS's by 0.18 and r²SCAN's by 0.28. Differences within a host missed by 0.14 eV, which is 90% of their mean size, though those over 0.2 eV had the right sign in 93% of pairs. The only three in oxides (Ga₂O₃ and ZnO) were all about 0.4 eV too shallow (34 to 71% of their depth). HSE06's gaps of GaN and AlN are 8% too narrow, and the other hybrids' 5 to 16% too wide. Oxides' gaps may be further off.", "relaxation_energies": "Missed. 20 were too large by 0.17 eV on average (53% of the measured mean), as an offset and not a factor, and the other hybrids' were larger still. In GaN about 0.07 eV of that comes from how the measured ones are defined. Changes within a host were good to 28%, and those over 0.1 eV had the right sign in 96% of pairs. Ten phonon energies were 37% too low, largely as they leave out the ions beyond the cell.", "light": "Missed. All 16 energies were too low, by 0.45 eV on average (17%; DD-r²SCAN's missed by 12% and HISS's by 11%) and by up to 1.3 in ZnO, though changes over 0.2 eV within a host all had the right sign. Ten widths in GaN were within 11% on average, but their order was unreliable.", "cross_sections": "Missed badly. 30 of 44 got a value. The 16 that release under three times their relaxation energy were off by a median factor of 10, and by up to 10⁵. The other 14 were off by a median factor of about 6,000, and by up to 10¹⁰ or more, nearly all too low, as were all 7 at attractive centres.", "barriers": "Missed. The cross-sections' own had a value for only 11, which missed by 0.02 eV on average, or as much as their size. Of the 16 classical barriers on the curves, 8 were under 0.1 eV, and the rest were 0.12 to 2.3 eV. So a high barrier or a small cross-section here doesn't show that the real capture is slow."}, "known_error": "A random sample, of 69 levels of 25 defects, was repeated in HSE06 in a cell about twice as large, at one k-point. In gaps over 2 eV the levels moved by 0.3% of the gap on average, the relaxation energies by 1.5% of their mean and the barriers by 5% of theirs. In narrower gaps those were 1.3%, 7% and 27%, the last mostly in a few cases. Cross-sections typically moved under twofold, but at worst by over 10⁵ (in Ge). By the later, fuller set of those repeats, about one in nine distances between the minima, and one in seven Huang–Rhys factors, moved by 10% or more. Searching 26 crossings in all coordinates changed their barriers by about 20% of their mean, and lowered 5 by over 0.1 eV. In a small cell, VASP's HSE06 repeated 172 sums of the two relaxation energies to 0.3% of their mean in the wider gaps, and to 0.5% in the narrower. In one more it ended in another electronic state, and was 55% higher. A barrier that rests on an extended curve is rough. Searching 47 defects again, with three times the random moves, found a state that was over 0.1 eV lower at 5 of their 154 stable charges (3%), all in oxides.", "definitions": "Q is the mass-weighted distance along the straight line from the higher charge's minimum (x = 0) to the lower's (x = 1). A charge's relaxation energy is its energy at the other's structure above its own minimum. Its phonon energy is from the cell's curvature along Q about that minimum, and its Huang–Rhys factor counts the phonons in its relaxation. A barrier on the curves is the least classical energy at which the two states meet, with the carrier at its band's edge. Tunnelling or a crossing off the line can make a real activation energy far lower, and a repulsive centre's field adds to it. Marcus's is (released − λ)²/4λ, for the mean relaxation energy λ, where the two are within twofold. A capture is inverted if it releases more than the final charge's relaxation energy. Light's energies are vertical ones, between the level and that band's edge. They're given where they lie in the gap and both charges keep the carrier on the defect, and don't show that it glows. A width is at half height, for a Gaussian. It takes one vibration along the line for all those in the cell, and so is narrower than they would give wherever soft and stiff ones both take part. A cross-section is for direct capture by many phonons alone, into one final structure, and is the coefficient over √(3kT/m), with the density-of-states mass. It leaves out capture through excited or hydrogen-like states, other vibrations, Auger capture and light, so a real one can be far larger. The carrier is taken to be in its band, though many oxides trap holes by themselves. A host's atom between the sites, with an empty site beside it, has sometimes just swung aside by about 1 Å, with its bonds whole. A small v is a vacancy.", "notes_with_values_in_HSE06_unless_they_name_another_method": ["Some of these results are doubtful; see the notes after them."], "band_gap_eV": {"HSE06": 8.11, "DD-r²SCAN": 10.15, "HISS": 9.45, "r²SCAN": 7.15}, "level_above_valence_band_eV": {"HSE06": 7.87, "DD-r²SCAN": 9.0, "HISS": 8.55, "r²SCAN": 7.2}, "distance_between_the_minima_u½Å": {"HSE06": 2.86, "DD-r²SCAN": 3.01, "HISS": 3.05, "r²SCAN": 2.76}, "longest_move_of_an_atom_Å": {"HSE06": 0.23, "DD-r²SCAN": 0.23, "HISS": 0.23, "r²SCAN": 0.22}, "part_of_each_relaxation_energy_from_ions_beyond_the_cell_eV": 0.39, "states": [{"charge": -3, "net_spin_μB": 1, "structure_in_HSE06": "One Sb lies 0.79 Å from a 6-fold site of Al, with 3 O at 2.11 to 2.34 Å and 1 Al at 2.68 Å.", "relaxation_energy_eV": {"HSE06": 1.61, "DD-r²SCAN": 1.71, "HISS": 1.72, "r²SCAN": 1.58}, "phonon_energy_meV": {"HSE06": 35, "DD-r²SCAN": 35, "HISS": 35, "r²SCAN": 36}, "Huang_Rhys_factor": {"HSE06": 38.0, "DD-r²SCAN": 41.0, "HISS": 42.0, "r²SCAN": 37.0}}, {"charge": -4, "net_spin_μB": 0, "structure_in_HSE06": "One Sb lies 0.85 Å from a 6-fold site of Al, with 3 O at 2.12 to 2.55 Å and 3 Al at 2.50 to 2.73 Å.", "relaxation_energy_eV": {"HSE06": 1.59, "DD-r²SCAN": 1.75, "HISS": 1.78, "r²SCAN": 1.5}, "phonon_energy_meV": {"HSE06": 38, "DD-r²SCAN": 38, "HISS": 38, "r²SCAN": 38}, "Huang_Rhys_factor": {"HSE06": 35.0, "DD-r²SCAN": 40.0, "HISS": 40.0, "r²SCAN": 32.0}}], "electron_capture": {"reaction": "Sb_Al(-3) + e⁻ → Sb_Al(-4)", "centre": "repulsive", "energy_released_eV": {"HSE06": 0.24, "DD-r²SCAN": 1.15, "HISS": 0.89, "r²SCAN": -0.05}, "barrier_on_the_curves_eV": {"DD-r²SCAN": 0.05}, "Marcus's_barrier_eV": {"HSE06": 0.29, "DD-r²SCAN": 0.05, "HISS": 0.1, "r²SCAN": 0.41}, "absorbed_light_that_frees_the_carrier_eV": {"HSE06": 1.86, "DD-r²SCAN": 2.86, "HISS": 2.62, "r²SCAN": 1.53}, "doubts_on_the_cross_section": "With the coupling at Sb_Al(-3) instead, HSE06 gives 2.6e-23 cm². A point charge overstates the repulsion of so heavy or weakly screened a carrier.", "direct_multiphonon_cross_section_at_300_K_cm²": {"HSE06": "under 1e-24", "DD-r²SCAN": 2.2e-23, "HISS": 2.7e-24, "r²SCAN": "under 1e-24"}, "in_HSE06": {"coupling_eV_per_u½Å": 0.0015, "coupling_taken_at": "Sb_Al(-4)", "Sommerfeld_factor_at_300_K": 7.3e-06}}, "hole_capture": {"reaction": "Sb_Al(-4) + h⁺ → Sb_Al(-3)", "centre": "attractive", "energy_released_eV": {"HSE06": 7.87, "DD-r²SCAN": 9.0, "HISS": 8.55, "r²SCAN": 7.2}, "barrier_rests_on_an_extended_curve_in": "HSE06, DD-r²SCAN, HISS and r²SCAN", "barrier_on_the_curves_eV": {"HSE06": "over 2.5", "DD-r²SCAN": "over 2.5", "HISS": "over 2.5", "r²SCAN": "over 2.5"}, "Marcus's_barrier_eV": {"HSE06": "over 2.5", "DD-r²SCAN": "over 2.5", "HISS": "over 2.5", "r²SCAN": "over 2.5"}, "emitted_light_eV": {"HSE06": 6.26, "DD-r²SCAN": 7.29, "HISS": 6.83, "r²SCAN": 5.62}, "its_width_at_0_K_eV": {"HSE06": 0.68, "DD-r²SCAN": 0.69, "HISS": 0.69, "r²SCAN": 0.68}, "doubts_on_the_cross_section": "In HSE06 the capture releases over three times its relaxation energy, where one vibration gives far too little, and other routes usually take over. An attractive centre often captures much faster through its hydrogen-like states.", "direct_multiphonon_cross_section_at_300_K_cm²": {"HSE06": "under 1e-24", "DD-r²SCAN": "under 1e-24", "HISS": "under 1e-24", "r²SCAN": "under 1e-24"}, "in_HSE06": {"coupling_eV_per_u½Å": 0.0042, "coupling_taken_at": "Sb_Al(-3)", "Sommerfeld_factor_at_300_K": 61.0}}, "agreement_between_methods": {"the_level_lies": {"in the gap's upper half": "HSE06, DD-r²SCAN and HISS", "outside the gap": "r²SCAN"}, "the_lower_barrier_on_the_curves_is": {"the electron's": "HSE06, DD-r²SCAN, HISS and r²SCAN"}, "the_electron's_capture_is": {"not inverted": "HSE06, DD-r²SCAN, HISS and r²SCAN"}, "the_hole's_capture_is": {"inverted": "HSE06, DD-r²SCAN, HISS and r²SCAN"}, "range_of_λ_among_the_hybrids_as_percent_of_its_mean": 9}, "atoms_in_HSE06": {"orbital_that_takes_the_carrier": "By Löwdin's projections at x = 0.5 and one k-point, which can make like atoms differ, it has 49% on Sb1 (mostly p), 11% on Al2 (mostly p), 8% on O3 (mostly p), 6% on O2 (mostly p) and 5% on O5 (mostly p), and 1% on the half of the atoms that is furthest from the defect.", "bonds_and_near_distances_that_change_most_Å_from_-3_to_-4": ["Al2–O4 2.057 → 2.346", "O3–Sb1 2.342 → 2.549", "O8–Al1 2.282 → 2.457", "Al3–O7 2.200 → 2.348", "Al2–O6 2.030 → 2.130", "Al1–O9 2.281 → 2.380"], "columns": "atom | place at x = 0, in Å from the defect's middle | move to x = 1, in Å | moments at x = 0 and 1, in μB | Bader charges likewise", "nearest_atoms": ["Sb1 | 0.00 0.00 0.00 | 0.15 0.08 0.01 | 0.41 0.00 | 0.17 -0.48", "O1 | -1.14 1.77 0.12 | 0.00 0.01 0.04 | 0.04 0.00 | -1.68 -1.69", "O2 | 2.08 -0.40 0.08 | 0.09 -0.13 -0.07 | 0.07 0.00 | -1.70 -1.70", "O3 | -1.28 -1.96 0.10 | -0.03 -0.04 -0.02 | 0.09 0.00 | -1.70 -1.74", "Al1 | -0.08 -0.14 2.68 | 0.04 0.00 -0.08 | 0.01 0.00 | 2.52 2.51", "Al2 | 2.27 1.25 0.92 | -0.06 0.01 -0.14 | 0.08 0.00 | 2.56 2.48", "O4 | 0.85 1.44 2.39 | -0.15 0.08 0.16 | 0.04 0.00 | -1.77 -1.76", "O5 | 1.34 2.69 0.08 | 0.00 0.16 0.04 | 0.06 0.00 | -1.76 -1.77", "Al3 | 2.23 -1.54 -1.34 | -0.03 -0.04 -0.06 | 0.01 0.00 | 2.59 2.58", "O6 | 3.01 -0.04 2.29 | -0.03 -0.01 -0.02 | 0.00 0.00 | -1.73 -1.73", "O7 | 3.92 -1.67 0.07 | 0.09 -0.04 0.03 | 0.01 0.00 | -1.71 -1.71", "O8 | -0.85 1.13 4.41 | -0.06 0.01 0.09 | 0.00 0.00 | -1.72 -1.72", "O9 | -0.86 -1.43 4.39 | -0.01 -0.01 0.02 | 0.00 0.00 | -1.72 -1.72"]}, "curves_in_HSE06": {"columns": "x | Q in u½Å | the cell's energy in eV above its own minimum, of Sb_Al(-3) | of Sb_Al(-4). Brackets mark a point that the curve leaves out, as one charge's electrons are changing their state there or before it, and a dash one that wasn't obtained.", "points": ["-1.59 | -4.55 | 2.777 | –", "-1.07 | -3.05 | 1.337 | –", "-0.70 | -2.00 | 0.603 | (2.463)", "-0.34 | -0.98 | 0.142 | (1.875)", "0.00 | 0.00 | 0.000 | 1.197", "0.25 | 0.71 | 0.076 | 0.713", "0.50 | 1.43 | 0.303 | 0.330", "0.75 | 2.14 | 0.683 | 0.085", "1.00 | 2.86 | 1.218 | 0.000", "1.32 | 3.78 | 2.146 | 0.153", "1.64 | 4.68 | (3.225) | 0.614", "1.95 | 5.58 | – | 1.414", "2.27 | 6.49 | – | 2.616"]}, "host_crystal": {"primitive_cell_Å": ["-4.7596 0.0000 0.0000", "2.3798 -4.1219 0.0000", "-2.3798 1.3740 4.3321"], "supercell_matrix": [[-2, -3, -1], [0, 2, -1], [3, 0, -1]], "nearest_image_Å": 12.7, "means_over_directions_in_r²SCAN": {"optical_permittivity": 3.1, "static_permittivity": 10.1, "mean_longitudinal_optical_phonon_meV": 108}, "masses_of_one_band_and_valley_in_HSE06": {"electron": {"density_of_states": 0.38, "harmonic_mean": 0.38}, "hole": {"density_of_states": 2.1, "harmonic_mean": 0.9}}}, "notes_on_the_results": {"notes_with_values_in_HSE06_unless_they_name_another_method": ["Sb_Al(-3) is never the lowest charge (a negative U), by at least 0.40 eV: -2 and -4 are equal at 7.79 eV from the valence band's edge.", "This Sb_Al(-4) lies 0.48 eV above the lowest that was found at that charge, and so is metastable. The level between the two charges' lowest states is at 7.39 eV from the valence band's edge.", "In HSE06, DD-r²SCAN, HISS and r²SCAN the charge correction of Sb_Al(-4) is large or fits poorly, so the level is less sure.", "In r²SCAN the level lies outside the gap, so one of the two charges would give up its carrier to a band."]}, "run_times": ["HSE06 relaxation and search for lower electronic states in our DFT code, 4 runs (190 atoms): 19 to 30 s each on one H200.", "HSE06 in our DFT code: both charges' relaxations, the points of both curves, and the searches for lower electronic states (190 atoms): 149 s on one H200.", "HSE06 relaxation of the perfect supercell, and band edges in the primitive cell, in our DFT code (190 atoms): 22 s on one H200.", "HSE06 electron–phonon couplings with the band edges in our DFT code (190 atoms): 99 s on one H200.", "DD-r²SCAN in our DFT code: both charges' relaxations, the points of both curves, and the searches for lower electronic states (190 atoms): 217 s on one H200.", "DD-r²SCAN relaxation of the perfect supercell, and band edges in the primitive cell, in our DFT code (190 atoms): 14 s on one H200.", "HISS in our DFT code: both charges' relaxations, the points of both curves, and the searches for lower electronic states (190 atoms): 211 s on one H200.", "HISS relaxation of the perfect supercell, and band edges in the primitive cell, in our DFT code (190 atoms): 28 s on one H200.", "r²SCAN in our DFT code: both charges' relaxations, the points of both curves, and the searches for lower electronic states (190 atoms): 471 s on 32 vCPUs (AMD EPYC).", "r²SCAN relaxation of the perfect supercell, and band edges in the primitive cell, in our DFT code (190 atoms): 12 s on 32 vCPUs (AMD EPYC)."]}